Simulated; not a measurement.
{"formula": "Fe4RhIr", "space_group": "C2/m", "property": "magnetocrystalline anisotropy and orbital moments", "method": {"name": "r²SCAN with spin–orbit coupling, in the projected form, by second variation, summed by tetrahedra, without the spins' canting", "program": "dft", "known_error": "On 20 ferromagnetic metals in our tests, given their measured structures and orders, it had the measured easy direction for 16 and the anisotropy constant within a factor of two for 10, but another order can reverse its sign. r²SCAN has no unique form for spins that can tilt. On 60 random magnets with small cells, in the DFT code but with smearing, older PAW data and coarser k-meshes, the spin–orbit part in its multicollinear form, which we trust less, differed from the projected form's by a median of 21%, and had the other sign for 6."}, "notes": ["The anisotropy field is 2K/M, the magnetic hardness is √(K/μ₀M²), and the bound on the energy product is for a coercivity as large as that field.", "With so heavy an element, second variation can be a third off a self-consistent result.", "The anisotropy is for 0 K, and includes the dipolar energy. We haven't tested the orbital moments against measurements.", "An element's sites are numbered as they come in the structure.", "The remaining notes are on the crystal's structure and ground state.", "r²SCAN puts the magnetic metals Cr, Fe and Co too low in energy beside many of their compounds, so one that has been made can seem unstable, most of all where that element is among its competing phases.", "The magnetic orders were compared without spin–orbit coupling, which is strong on Rh and Ir, and can change which is lowest.", "r²SCAN can give a metal moments that are too large, or that the real one lacks, and can choose the wrong order."], "values": {"anisotropy_constant_MJ_per_m3": 2.87, "anisotropy_energy_meV_per_magnetic_atom": 0.35, "easy_axis": "[301]", "hard_axis": "b", "direction_is_clear_of_the_k_point_error": true, "anisotropy_field_T": 3.4, "magnetic_hardness_parameter": 0.9, "bound_on_the_energy_product_kJ_per_m3": 889, "spin_magnetisation_T": 2.11, "orbital_moments_μB": {"spins along [301]": {"Fe1": 0.075, "Fe2": 0.07, "Rh": 0.067, "Ir": 0.107}, "spins along [0.07 0 1]": {"Fe1": 0.073, "Fe2": 0.077, "Rh": 0.071, "Ir": 0.123}}}, "structure": {"cell": {"a": 9.503, "b": 2.926, "c": 5.861, "beta": 107.96}, "sites": [["Fe", "4i", 0.3295, 0, 0.1639], ["Fe", "4i", 0.3291, 0, 0.6653], ["Rh", "2a", 0, 0, 0], ["Ir", "2c", 0, 0, 0.5]], "relaxed_in": "r²SCAN", "starting_structure": "a calculated one from the Alexandria database"}, "ground_state": {"method": "r²SCAN", "program": "dft", "energy_above_hull_meV_per_atom": 7, "magnetic_order": "ferromagnetic"}, "notes_on_the_results": {"notes": ["Spin–orbit coupling is added to the collinear state by second variation. In r²SCAN the spin moments within atomic spheres are Fe1 3.14, Fe2 3.16, Rh 1.07, Ir 0.89 μB. The magnetic atoms are taken to be those of Fe1 and Fe2.", "The easiest direction is [301]. Spins along [0.07 0 1] cost 0.347 meV per magnetic atom more, and along b, the hardest, 0.540. The barrier between the first two is K = 2.87 MJ/m³, to within about 0.12 from the k-points and how they are summed.", "In meV per magnetic atom, the energy along [0.07 0 1] less that along [301] is made of +0.351 from spin–orbit coupling in second variation with smearing, +0.012 from removing the smearing and −0.016 from the dipolar fields between the atoms (without a sample's shape). Half the change in each element's spin–orbit energy is Fe −0.090, Rh +0.080, Ir +0.352. That splits what two elements cause together equally between them, and would add up to the first part if second order were exact.", "Orbital moments are means over a site's atoms, projected on orthogonalised (Löwdin) atomic orbitals, in second variation, and positive where parallel to the atom's spin.", "The dipolar part is summed over the spin density of the run without spin–orbit coupling. It leaves out each atom's field on itself, taking an atom to be all the points that lie nearest to it.", "In its projected form, r²SCAN sees the spin density only along the direction that is being tested, so a tilt of the spins away from that direction has no exchange field. Symmetry lets the spins cant when they lie along some of these directions. The projected form leaves out the energy of that canting, which can exceed the whole anisotropy, and reverse its sign.", "The finest k-mesh has 4,704 points. The directions' energies are summed on it by tetrahedra, which have no smearing but converge more slowly with the k-mesh. The density, the spin and orbital moments and the elements' shares have a Gaussian smearing of 0.1 eV. The PAW data and the cutoff, of 627 eV, are the defaults of the DFT code."]}, "run_times": {"this_property": ["r²SCAN single point (6 atoms, 588 k-points, spin-polarised): 38 s on 4 vCPUs (Intel Xeon).", "NumPy and SciPy, dipolar sum over the spin density: 3 s on 4 vCPUs (Intel Xeon).", "r²SCAN single point with force-theorem magnetic anisotropy, continued from the converged state (6 atoms, 588 k-points, 4,704-point k-mesh for the non-self-consistent bands, spin-polarised): 5.5 min on 4 vCPUs (Intel Xeon).", "Together these used 25 vCPU-minutes."]}}